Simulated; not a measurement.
{"formula": "La2Rh4GaGe3", "space_group": "P-4m2", "property": "relaxed structure and formation energy", "method": {"name": "r²SCAN", "program": "dft", "known_error": "On alloys and other crystals with few anions or none in our tests, it missed measured formation enthalpies by 0.05 eV per atom and volumes by 1.5% on average. Its competing phases and elements may have used any of our builds. Put on one zero, their energies agreed within 0.13 meV per atom in nine of ten, but about one magnetic run in fifty ended in another state."}, "notes": ["A learned potential took the relaxation's first steps, and DFT finished it. No distortion of lower symmetry was looked for, except any that an order of spins or orbitals brings, so the crystal may be unstable against one.", "The hull is built from a list of measured and predicted phases of these elements, in the same method. Most of those were relaxed by a learned potential and then loosely by DFT, which in a few left the potential's cell as it was.", "In our tests the cohesive energies of 22 transition metals missed by 0.4 eV per atom on average, and a compound carries its elements' errors in proportion.", "The states at the Fermi level are averaged over about 0.1 eV.", "A label such as Rh1 counts that element's sites, in the structure's order.", "The formation energy is relative to double hcp La, fcc Rh, α-Ga and diamond Ge.", "Our list of phases has no other structure of this formula, so none was compared."], "structure": {"cell": {"a": 4.276, "c": 10.172}, "sites": [["La", "2g", 0, 0.5, 0.2537], ["Rh", "1a", 0, 0, 0], ["Rh", "1b", 0.5, 0.5, 0], ["Rh", "2g", 0, 0.5, 0.6299], ["Ga", "1c", 0.5, 0.5, 0.5], ["Ge", "1d", 0, 0, 0.5], ["Ge", "2g", 0, 0.5, 0.8731]], "relaxed_in": "r²SCAN", "before_relaxation": {"source": "a calculated one from the Alexandria database", "space_group": "P-4m2", "cell": {"a": 4.296, "c": 10.253}, "sites": [["La", "2g", 0, 0.5, 0.2538], ["Rh", "1a", 0, 0, 0], ["Rh", "1b", 0.5, 0.5, 0], ["Rh", "2g", 0, 0.5, 0.6304], ["Ga", "1c", 0.5, 0.5, 0.5], ["Ge", "1d", 0, 0, 0.5], ["Ge", "2g", 0, 0.5, 0.8724]]}}, "values": {"formation_energy_eV_per_atom": -0.943, "energy_above_hull_meV_per_atom": 16, "cohesive_energy_eV_per_atom": 5.35, "band_gap_eV": 0.0, "states_at_fermi_level_per_eV_per_atom": 0.67, "unenhanced_sommerfeld_coefficient_mJ_per_K2_per_mol_of_atoms": 1.58, "density_g_per_cm3": 8.72, "volume_Å3_per_atom": 18.6, "magnetic_order": "none", "dimensions_of_bonding": 3, "is_polar": false, "nearest_neighbours_Å": {"Rh–Ge": 2.47, "Rh–Ga": 2.51, "La–Rh": 3.25}, "neighbours": {"La": "8 Rh (4 at 3.25 and 4 at 3.35 Å), 6 Ge at 3.29 Å and 2 Ga at 3.29 Å [1 more Ge at 3.87 Å]", "Rh1 and Rh2": "4 Ge at 2.50 Å, 4 Rh at 3.02 Å and 4 La at 3.35 Å", "Rh3": "3 Ge (1 at 2.47 and 2 at 2.51 Å), 2 Ga at 2.51 Å and 4 La at 3.25 Å", "Ga": "4 Rh at 2.51 Å, 4 Ge at 3.02 Å and 4 La at 3.29 Å", "Ge1": "4 Rh at 2.51 Å, 4 Ga at 3.02 Å and 4 La at 3.29 Å", "Ge2": "5 Rh (1 at 2.47 and 4 at 2.50 Å) and 4 La at 3.29 Å [1 more La at 3.87 Å]"}, "shortest_distances_of_other_pairs_Å": {"Ge–Ge": 3.98}, "lowest_mixture_of_other_formulas": [{"formula": "LaRh2Ge2", "space_group": "I4/mmm", "share_of_atoms": 0.5, "formation_energy_eV_per_atom": -0.967, "structure_is_from": "the Materials Project"}, {"formula": "LaRh2GaGe", "space_group": "I4mm", "share_of_atoms": 0.5, "formation_energy_eV_per_atom": -0.95, "structure_is_from": "OQMD"}], "energy_above_that_mixture_meV_per_atom": 16}, "notes_on_the_results": {"notes": ["No lower state came from starting with parallel or opposed spins."]}, "run_times": {"relaxation_and_ground_state": ["The learned potential PET-MAD, first guess at the structure, which DFT may not use (10 atoms): 14 s on 4 vCPUs (AMD EPYC).", "r²SCAN single point, 11 runs (10 atoms): from 11 s (192 k-points, light settings) to 37 s (192 k-points, spin-polarised, light settings) on 4 vCPUs (AMD EPYC), summing to 3.9 min.", "r²SCAN single point, 2 runs (20 atoms, spin-polarised, light settings): 17 s (98 k-points) and 21 s (96 k-points) on 16 vCPUs (AMD EPYC).", "r²SCAN relaxation (10 atoms, 196 k-points, 5 steps): 27 s on 4 vCPUs (AMD EPYC).", "r²SCAN single point with band energies (10 atoms, 256 k-points, bands at 126 k-points): 17 s on 16 vCPUs (AMD EPYC).", "Together these used 33 vCPU-minutes."]}}